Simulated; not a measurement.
{"formula": "Cs4LaCe3Se8", "space_group": "R-3m", "property": "relaxed structure and formation energy", "method": {"name": "r²SCAN+rVV10", "program": "dft"}, "notes": ["A learned potential took the relaxation's first steps, and DFT finished it. No distortion of lower symmetry was looked for, except any that an order of spins or orbitals brings, so the crystal may be unstable against one.", "The hull is built from a list of measured and predicted phases of these elements, in the same method. Most of those were relaxed by a learned potential and then loosely by DFT, which in a few left the potential's cell as it was.", "A label such as Cs1 counts that element's sites, in the structure's order.", "The formation energy is relative to bcc Cs, double hcp La, fcc Ce and trigonal Se.", "Our list of phases has no other structure of this formula, so none was compared.", "r²SCAN leaves the 4f electron of trivalent Ce at the Fermi level, which can make an insulator a metal. A partly filled 4f shell has several states in r²SCAN, and a calculation can end in one that is up to 0.1 eV per atom above the lowest.", "r²SCAN+rVV10 can choose the wrong magnetic order, or give one to a crystal that really has none.", "The moment on Ce is the spin alone, without the orbital moment, which opposes the spin and is usually larger."], "caution": "Some of these results are doubtful; see the notes after them.", "values": {"formation_energy_eV_per_atom": -2.041, "energy_above_hull_meV_per_atom": 0, "cohesive_energy_eV_per_atom": 4.67, "band_gap_eV": 0.91, "density_g_per_cm3": 5.09, "volume_Å3_per_atom": 35.15, "magnetic_order": "ferrimagnetic", "kind_of_order_is_decided_in_this_method": false, "net_moment_μB_per_formula_unit": 1.0, "dimensions_of_bonding": 3, "is_polar": false, "nearest_neighbours_Å": {"Ce–Se": 3.0, "La–Se": 3.03, "Cs–Se": 3.6}, "neighbours": {"Cs1": "6 Se at 3.60 Å", "Cs2": "6 Se at 3.62 Å [CsSe₆ octahedron, angles 75 to 105°]", "La": "6 Se at 3.03 Å [LaSe₆ octahedron, angles 85 to 95°]", "Ce": "6 Se (4 at 3.00 and 2 at 3.01 Å) [CeSe₆ octahedron, angles 85 to 95°]", "Se1": "3 Ce at 3.01 Å and 3 Cs at 3.62 Å", "Se2": "2 Ce at 3.00 Å, 1 La at 3.03 Å and 3 Cs (1 at 3.60 and 2 at 3.62 Å)"}, "lowest_mixture_of_other_formulas": [{"formula": "CsCeSe2", "space_group": "R-3m", "share_of_atoms": 0.75, "formation_energy_eV_per_atom": -2.023, "structure_is_by_analogy": true}, {"formula": "CsLaSe2", "space_group": "R-3m", "share_of_atoms": 0.25, "formation_energy_eV_per_atom": -2.095, "structure_is_by_analogy": true}], "energy_above_that_mixture_meV_per_atom": 0}, "structure": {"cell": {"a": 8.839, "c": 24.938}, "sites": [["Cs", "3a", 0, 0, 0], ["Cs", "9e", 0.5, 0, 0], ["La", "3b", 0, 0, 0.5], ["Ce", "9d", 0.5, 0, 0.5], ["Se", "6c", 0, 0, 0.2304], ["Se", "18h", 0.1655, 0.8345, 0.1026]], "relaxed_in": "r²SCAN+rVV10", "before_relaxation": {"source": "a calculated one from the Alexandria database", "space_group": "R-3m", "cell": {"a": 8.92, "c": 25.107}, "sites": [["Cs", "3a", 0, 0, 0], ["Cs", "9e", 0.5, 0, 0], ["La", "3b", 0, 0, 0.5], ["Ce", "9d", 0.5, 0, 0.5], ["Se", "6c", 0, 0, 0.2295], ["Se", "18h", 0.1652, 0.8348, 0.1035]]}}, "notes_on_the_results": {"notes": ["The lowest orders that were compared lie within 1 meV per magnetic atom of each other, so in this method the crystal would order only below about 10 K, if at all, unless other pairs of spins couple more strongly.", "Through its 6 Se, La shares edges with 6 Ce. Through its 6 Se, Ce shares edges with 2 La and 4 Ce. That count leaves out Cs.", "The magnetic order is undecided, since the lowest states are too close to rank with confidence.", "Whether the band gap is direct is left open, since the calculated cell is nearly 4 copies of a smaller one, whose bands it folds together.", "Beside the open 4f shell of trivalent Ce, the gap in r²SCAN+rVV10 usually opens at the 4f levels, and one of this size was typically a third of HSE06's in our tests."], "on_the_method": {"known_error": "On compounds with a large volume per atom in our tests, it missed measured formation enthalpies by 0.06 eV per atom and volumes by 1.7% on average. Its competing phases and elements may have used any of our builds. Put on one zero, their energies agreed within 0.13 meV per atom in nine of ten, but about one magnetic run in fifty ended in another state."}}, "run_times": {"relaxation_and_ground_state": ["The learned potential PET-MAD, first guess at the structure, which DFT may not use (16 atoms): 17 s on 4 vCPUs (AMD EPYC).", "r²SCAN+rVV10 single point, 4 runs (16 atoms, spin-polarised): from 1.8 min (25 k-points, light settings) to 3.2 min (25 k-points) on 4 vCPUs (Intel Xeon), summing to 9.1 min.", "r²SCAN+rVV10 single point, 4 runs (spin-polarised): from 58 s (32 atoms, 16 k-points, light settings) to 8.1 min (32 atoms, 18 k-points, light settings) on 16 vCPUs (Intel Xeon), summing to 13 min.", "r²SCAN+rVV10 relaxation, 4 runs (16 atoms, spin-polarised): from 2.3 min to 12 min (both of those: 108 k-points, 2 steps) on 16 vCPUs (Intel Xeon), summing to 19 min.", "r²SCAN+rVV10 relaxation, 2 runs (32 atoms, spin-polarised): 51 min (36 k-points, 2 steps) and 2.0 h (54 k-points, 4 steps) on 32 vCPUs (Intel Xeon).", "r²SCAN+rVV10 single point (16 atoms, 25 k-points, light settings): 18 s on 4 vCPUs (Intel Xeon).", "r²SCAN+rVV10 relaxation, with its SCF unconverged (32 atoms, 54 k-points, spin-polarised): 35 min on 16 vCPUs (Intel Xeon).", "r²SCAN+rVV10 single point with band energies, 2 runs (16 atoms, 108 k-points, spin-polarised): 2.8 min (bands at 5 k-points) and 2.9 min (bands at 68 k-points) on 16 vCPUs (Intel Xeon).", "Together these used 110 vCPU-hours."]}}